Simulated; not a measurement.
{"formula": "HfSnSi2O7", "space_group": "C2", "property": "point defect", "of": {"defect": "In on Sn's site"}, "method": {"name": "r²SCAN supercell at one k-point, searched from several starting structures in PBEsol, corrected for its size, and set against HSE06's band edges", "program": "VASP 6.6.1, with our DFT code for the band edges and the permittivity, and pydefect 0.10.1 for the correction"}, "notes": ["Charges from +1 to −1 were calculated, in a supercell of 88 atoms whose images lie 10.6 Å apart. There, at one mean-value k-point, away from Γ, VASP relaxed nine defect structures with PBEsol, and then, with r²SCAN, the best at each charge that the defect held. A relaxation stops, often at its first step in the second functional, once it is predicted to gain under 4 meV more in the first or 8 meV in the second, and that gain is counted. One that runs out of steps may have up to 50 meV left. The size correction (after Kumagai and Oba) uses a static permittivity of 11 to 68 by axis.", "The remaining notes are on the crystal's structure and ground state.", "The gap in r²SCAN is typically 20 to 30% too narrow, by our tests."], "caution": "Some of these results are doubtful; see the notes after them.", "values": {"host_band_gap_eV": 4.16, "stable_charges": [1, -1], "transition_levels": [{"charges": "+1/-1", "above_valence_band_eV": 2.3, "below_conduction_band_eV": 1.86}], "formation_energy_with_fermi_level_at_valence_band_top_eV": {"+1": -1.72, "0": 0.69, "-1": 2.89}, "formation_energy_with_fermi_level_in_mid_gap_eV": 0.37, "growth_for_these_energies": {"favours_the_defect": "most", "chemical_potentials_from_elements_at_0_K_eV": {"In": -0.54, "Sn": 0.0}, "in_equilibrium_with": ["the phases into which the crystal would decompose, in its place", "elemental Sn", "solid SiO₂ from the Materials Project", "solid SnO₂ from the Materials Project", "solid In₂Si₂O₇ from the Materials Project"]}, "capture_of_a_carrier": {"charge_before": -1, "captures": "hole", "zero_phonon_line_eV": 2.2, "relaxation_energy_eV": 1.35, "mean_phonon_energy_meV": 52, "huang_rhys_factor": 25.8, "classical_barrier_to_nonradiative_capture_eV": 0.14, "emission_peak_if_radiative_eV": 0.86, "emission_width_at_300_K_eV": 0.71}}, "structure": {"cell": {"a": 7.013, "b": 8.667, "c": 4.661, "beta": 100.49}, "sites": [["Hf", "2a", 0, 0, 0], ["Sn", "2a", 0, 0.3931, 0], ["Si", "4c", 0.2111, 0.6812, 0.428], ["O", "2b", 0, 0.6268, 0.5], ["O", "4c", 0.1373, 0.1926, 0.2632], ["O", "4c", 0.1808, 0.8404, 0.2381], ["O", "4c", 0.2081, 0.0447, 0.7575]], "relaxed_in": "r²SCAN", "starting_structure": "a calculated one from the Open Quantum Materials Database"}, "ground_state": {"method": "r²SCAN", "program": "our DFT code", "energy_above_hull_meV_per_atom": 97, "magnetic_order": "none"}, "notes_on_the_results": {"notes": ["Aligned by the mean electrostatic potential, HSE06's valence-band top lies 0.46 eV below r²SCAN's, and its conduction-band bottom 0.28 eV above r²SCAN's, whose gap is 3.42 eV with the supercell's settings. These values leave out spin–orbit coupling, which narrows the ground state's gap by 0.04 eV. Unless it is said below, a deep level stays put while those edges move, so its depth changes by that edge's shift.", "The level (+1/−1) takes more than one electron at once (negative U), and there the charge 0 lies 0.10 eV higher.", "At a charge of −1, it has 6 O at 2.43 to 2.91 Å, where Sn had 6 O at 2.24 to 2.71 Å. At a charge of +1, it has 5 O at 2.13 to 2.27 Å, where Sn had 6 O at 2.24 to 2.71 Å (of which 1 O is now 3.06 Å away), and lies 0.3 Å off the site.", "These energies put the crystal 97 meV per atom above its competing phases of other formulas, so it is taken as level with them, which narrows the chemical potentials' range or fixes them.", "At a charge of −1 the defect can capture a hole from the valence-band top, which frees 2.20 eV. The atoms then move, by 4.5 amu^½ Å in mass-weighted distance, and give 1.35 eV to phonons, so the emission peaks at 0.86 eV. Of that relaxation, 0.42 eV is the correction for the cell's size, mostly for the ions' polarisation beyond it. The motion and its forces are only those within the cell. By the forces that set off that motion, the phonons' mean energy is 52 meV, and so the Huang–Rhys factor is 26. That makes the band 0.62 eV wide at half its height in the cold, and 0.71 eV at 300 K. The two states' parabolas cross 0.14 eV up, which is the classical barrier to capture without light. Any error in HSE06's gap passes into these energies. This capture is at the level (0/−1), 2.20 eV above the valence-band top and 1.96 eV below the conduction-band bottom. That isn't among the levels above, since the state at a charge of 0 misses being stable by 0.10 eV where it comes nearest. In that state, with one unpaired electron and 56% of the atoms' spin on one In, it has 5 O at 2.24 to 2.51 Å, where Sn had 6 O at 2.24 to 2.71 Å (of which 1 O is now 2.97 Å away). Stiff modes rule the phonons' mean energy, so the Huang–Rhys factor is a lower bound. The hole is taken from its band's edge, though by this method it first traps itself in this crystal, by 1.29 eV, which would lower the zero-phonon line by as much. In our tests in GaN, this method's emission peaks were 0.15 to 0.9 eV too low.", "O₂ is taken as no richer than at 1000 K and 1 bar, and all else is at 0 K. With the Fermi level less than 1.72 eV above the valence-band top, or less than 1.27 eV below the conduction-band bottom, its energy is below zero, so it would form until it had pushed the Fermi level back. No growth is in equilibrium with so unstable a crystal. Its own atoms' chemical potentials are on average 0.10 eV higher than those that are used, and one element's may be many times that, which would shift the formation energies, but not the levels.", "Only the nearest neighbours are listed, so longer bonds may be left out. HSE06 often makes so wide a gap too narrow, by a few tenths of an eV or, in the widest, by over 2 eV, so levels may lie further from one edge or both than is given, and one just inside the true gap may be missed. The edges' error also passes into the formation energies of charged states, and of those with a shallow or localised carrier."], "on_the_method": {"known_error": "Twenty donors' levels were 0.15 eV from measured ones on average, but the seven deeper than 0.1 eV were 0.4 off and the worst 1.4; formation energies were 0.5 eV off for Schottky and Frenkel pairs, nearly all in halides, and a like calculation of neutral oxygen vacancies was 0.8 eV off."}}, "run_times": {"this_property": ["Our DFT code, r²SCAN single point (11 atoms, 75 k-points): 14 s on 4 vCPUs (Intel Xeon).", "Our DFT code, HSE06 single point (11 atoms, 36 k-points): 23 s on 16 vCPUs (AMD EPYC).", "Our DFT code, r²SCAN single point with band energies (11 atoms, 196 k-points, bands at 4 k-points): 20 s on 4 vCPUs (Intel Xeon).", "Our DFT code, r²SCAN DFPT Γ-point phonons, permittivity and Born charges with their ground state (11 atoms, 75 k-points, further k-points of its own for the field's response): 23 s on 16 vCPUs (AMD EPYC).", "pydefect, finite-size charge corrections, 9 runs: 2 to 3 s each on 4 vCPUs (AMD EPYC), summing to 21 s.", "Its runs, timed or not, include those on the perfect crystal, and any on an element, but not those behind its hull of competing phases."]}}